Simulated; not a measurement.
{"formula": "Ag2SbAsS4", "space_group": "Imma", "property": "Mössbauer parameters", "of": {"nucleus": "121Sb"}, "method": {"name": "r²SCAN", "program": "dft", "known_error": "In our tests its isomer shifts missed 16 measured ones by 0.5 mm/s on average, and its quadrupole couplings missed 83 measured ones of various elements, three of them Sb's, by 10% in the median."}, "notes": ["The parameters are for atoms at rest. Velocities are for the γ ray of 37.13 keV. The coupling is eQVzz, for the ground level's tabulated quadrupole moment Q of −543 mb (Stone, IAEA, INDC(NDS)-0833, 2021).", "The isomer shift is against InSb, from the density at the nucleus by a straight line that is fitted to the measured shifts of 16 sites. In our tests that line put InSb itself at +0.47 mm/s, and not at zero. How well it ranks similar crystals hasn't been tested.", "Spin–orbit coupling is left out, which can move the gradients at and beside Sb. In our tests it moved some heavy elements' by next to nothing, and Bi's in Bi₂Se₃ by over half.", "The remaining notes are on the crystal's structure and ground state.", "r²SCAN puts Cu's and Ag's filled d levels too high, so such a compound's gap is typically 0.6 to 1.1 eV too narrow, and can close."], "structure": {"cell": {"a": 7.609, "b": 7.797, "c": 10.854}, "sites": [["Ag", "4a", 0, 0, 0], ["Ag", "4c", 0.25, 0.25, 0.25], ["Sb", "4b", 0, 0, 0.5], ["As", "4d", 0.25, 0.25, 0.75], ["S", "8h", 0, 0.0155, 0.7517], ["S", "8i", 0.2476, 0.25, 0.9935]], "relaxed_in": "r²SCAN", "starting_structure": "a calculated one from the Alexandria database"}, "values": {"sites": {"Sb": {"isomer_shift_mm_per_s": -8.31, "quadrupole_coupling_mm_per_s": 0.45, "Vzz_1e21_V_per_m2": -1.02, "asymmetry": 0.21, "Vzz_axis": "at 46° to its shortest bond (to S)"}}}, "ground_state": {"method": "r²SCAN", "program": "dft", "energy_above_hull_meV_per_atom": 104, "magnetic_order": "none"}, "notes_on_the_results": {"notes": ["By Löwdin's projections, Sb's valence shell holds 1.94 s and 2.31 p electrons, of which the p orbital along the axis of Vzz holds 0.77 electrons, and the two across it 0.77 each on average. These counts move charge from anions to cations, so they compare only between sites with like neighbours, and to about 0.03 electron. In our tests an imbalance of under 0.2 electron followed the gradient poorly. In a few test crystals an s electron was worth about −19 mm/s of shift, and a p electron +1."]}, "run_times": {"this_property": ["r²SCAN single point with electric field gradients, 2 runs (16 atoms): 12 s (300 k-points) and 20 s (576 k-points) on 16 vCPUs (AMD EPYC).", "r²SCAN single point (16 atoms, 300 k-points): 18 s on 16 vCPUs (AMD EPYC).", "Together these used 13 vCPU-minutes."]}}